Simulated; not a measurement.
{"formula": "K2AtCl", "space_group": "R-3m", "property": "band gap", "method": {"name": "HSE06, without phonons or spin–orbit coupling, but for the values that name the coupling", "program": "dft", "known_error": "We have no test against measurement on compounds of At, and in our tests on ten ionic halides to which it gave 4 to 6 eV, HSE06 was 1.1 to 2.6 eV narrower than the measured band gap."}, "notes": ["The change that spin–orbit coupling makes to the gap is from HSE06 made self-consistent with it.", "The remaining notes are on the crystal's structure and ground state.", "Nearly all the compounds of At from which the hull is built are copies of like elements' compounds, so a missing competing phase is likelier than usual.", "Spin–orbit coupling, left out unless a result names it, is strong in At. In our r²SCAN tests it raised four astatides' formation energies by 0.2 eV per At atom, lowered KAtF₄'s by as much, and narrowed the astatides' gaps by up to 0.9 eV."], "structure": {"cell": {"a": 4.722, "c": 23.387}, "sites": [["K", "6c", 0, 0, 0.2376], ["At", "3a", 0, 0, 0], ["Cl", "3b", 0, 0, 0.5]], "relaxed_in": "r²SCAN+rVV10", "starting_structure": "a guess, made by putting other elements into another crystal's structure, with its cell estimated from like compounds, by learned potentials and a fit to DFT's volumes"}, "values": {"band_gap_eV": 3.99, "gap_type": "direct", "valence_top_at": "Γ", "conduction_bottom_at": "Γ", "least_direct_gap_eV": 3.99, "band_gap_with_spin_orbit_eV": 3.07, "least_direct_gap_with_spin_orbit_eV": 3.07}, "ground_state": {"method": "r²SCAN+rVV10", "program": "dft", "energy_above_hull_meV_per_atom": 26, "band_gap_eV": 3.54, "band_gap_with_spin_orbit_eV": 2.69, "magnetic_order": "none"}, "run_times": {"this_property": ["HSE06 single point, 2 runs (4 atoms): 3 s (36 k-points) and 14 s (32 k-points) on 16 vCPUs.", "HSE06+SOC single point (4 atoms, 36 k-points): 49 s on 16 vCPUs (Intel Xeon).", "Together these used 18 vCPU-minutes."]}}